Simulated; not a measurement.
{"formula": "Ca2LaGa6", "space_group": "P6/mmm", "property": "relaxed structure and formation energy", "method": {"name": "r²SCAN", "program": "dft", "known_error": "On alloys and other crystals with few anions or none in our tests, it missed measured formation enthalpies by 0.05 eV per atom and volumes by 1.5% on average. Its competing phases and elements may have used any of our builds. Put on one zero, their energies agreed within 0.13 meV per atom in nine of ten, but about one magnetic run in fifty ended in another state."}, "notes": ["A learned potential took the relaxation's first steps, and DFT finished it. No distortion of lower symmetry was looked for, except any that an order of spins or orbitals brings, so the crystal may be unstable against one.", "The hull is built from a list of measured and predicted phases of these elements, in the same method. Most of those were relaxed by a learned potential and then loosely by DFT, which in a few left the potential's cell as it was.", "The states at the Fermi level are averaged over about 0.1 eV.", "The formation energy is relative to fcc Ca, double hcp La and α-Ga.", "Our list of phases has no other structure of this formula, so none was compared."], "structure": {"cell": {"a": 7.357, "c": 4.475}, "sites": [["Ca", "2c", "1/3", "2/3", 0], ["La", "1a", 0, 0, 0], ["Ga", "6k", 0.334, 0, 0.5]], "relaxed_in": "r²SCAN", "before_relaxation": {"source": "a calculated one from the Alexandria database", "space_group": "P6/mmm", "cell": {"a": 7.466, "c": 4.394}, "sites": [["Ca", "2c", "1/3", "2/3", 0], ["La", "1a", 0, 0, 0], ["Ga", "6k", 0.334, 0, 0.5]]}}, "values": {"formation_energy_eV_per_atom": -0.658, "energy_above_hull_meV_per_atom": 16, "cohesive_energy_eV_per_atom": 3.45, "band_gap_eV": 0.0, "states_at_fermi_level_per_eV_per_atom": 0.35, "unenhanced_sommerfeld_coefficient_mJ_per_K2_per_mol_of_atoms": 0.83, "density_g_per_cm3": 5.05, "volume_Å3_per_atom": 23.31, "magnetic_order": "none", "dimensions_of_bonding": 3, "is_polar": false, "nearest_neighbours_Å": {"Ga–Ga": 2.44, "Ca–Ga": 3.32, "La–Ga": 3.32}, "neighbours": {"Ca": "12 Ga at 3.32 Å", "La": "12 Ga at 3.32 Å", "Ga": "3 Ga (1 at 2.44 and 2 at 2.46 Å), 4 Ca at 3.32 Å and 2 La at 3.32 Å"}, "lowest_mixture_of_other_formulas": [{"formula": "CaGa2", "space_group": "P6_3/mmc", "share_of_atoms": 0.667, "formation_energy_eV_per_atom": -0.601, "structure_is_from": "the Materials Project"}, {"formula": "LaGa2", "space_group": "P6/mmm", "share_of_atoms": 0.333, "formation_energy_eV_per_atom": -0.819, "structure_is_from": "the Materials Project"}], "energy_above_that_mixture_meV_per_atom": 16}, "notes_on_the_results": {"notes": ["No moments survive from a start with parallel spins."]}, "run_times": {"relaxation_and_ground_state": ["The learned potential PET-MAD, first guess at the structure, which DFT may not use (9 atoms): 14 s on 4 vCPUs (AMD EPYC).", "r²SCAN single point, 4 runs (9 atoms): from 8 s (200 k-points, light settings) to 17 s (45 k-points, spin-polarised) on 4 vCPUs, summing to 53 s.", "r²SCAN relaxation (9 atoms, 225 k-points, 5 steps): 21 s on 4 vCPUs (AMD EPYC).", "r²SCAN single point with band energies (9 atoms, 243 k-points, bands at 116 k-points): 8 s on 16 vCPUs (AMD EPYC).", "Together these used 8.0 vCPU-minutes."]}}